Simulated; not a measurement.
{"formula": "C11H13NO3S", "space_group": "P-1", "property": "spin–orbit splittings at the band edges", "method": {"name": "r²SCAN with spin–orbit coupling", "program": "dft", "known_error": "In our tests on 11 semiconductors with no atom heavier than tellurium, r²SCAN's split-off energies were typically 5% under the measured ones (in Carrier and Wei, arXiv:cond-mat/0403409), while its gaps are usually too narrow, and its spin splittings have had only one test against measurement (Sakano et al., arXiv:1205.3005)."}, "notes": ["The bands, and so the gap, were made self-consistent with spin–orbit coupling, with no atom moved.", "The crystal has an inversion, which with time reversal keeps every level twofold, so no band's spins are split.", "Coordinates of k are in the reciprocal axes of the conventional cell.", "The remaining notes are on the crystal's structure and ground state.", "In a crystal of molecules, the gap in r²SCAN+rVV10 was typically 35 to 45% narrower than by G₀W₀ in our tests."], "structure": {"cell": {"a": 7.654, "b": 8.007, "c": 9.429, "alpha": 87.5, "beta": 84.93, "gamma": 63.02}, "sites": [["C", "2i", 0.0511, 0.1926, 0.0558], ["C", "2i", 0.1303, 0.0693, 0.1851], ["C", "2i", 0.1954, 0.3463, 0.7082], ["C", "2i", 0.196, 0.1872, 0.653], ["C", "2i", 0.229, 0.4685, 0.6156], ["C", "2i", 0.2362, 0.1471, 0.5089], ["C", "2i", 0.2667, 0.4338, 0.4689], ["C", "2i", 0.2763, 0.2675, 0.4143], ["C", "2i", 0.2914, 0.5768, 0.3796], ["C", "2i", 0.3216, 0.5469, 0.2194], ["C", "2i", 0.3316, 0.0464, 0.216], ["H", "2i", 0.0414, 0.3317, 0.0692], ["H", "2i", 0.0271, 0.1237, 0.2791], ["H", "2i", 0.0952, 0.7902, 0.9607], ["H", "2i", 0.1489, 0.1296, 0.9608], ["H", "2i", 0.1452, 0.9295, 0.1669], ["H", "2i", 0.1688, 0.0886, 0.7224], ["H", "2i", 0.1722, 0.3722, 0.8217], ["H", "2i", 0.1783, 0.5991, 0.1756], ["H", "2i", 0.2288, 0.5944, 0.6532], ["H", "2i", 0.237, 0.0208, 0.4721], ["H", "2i", 0.4002, 0.9352, 0.2934], ["H", "2i", 0.4032, 0.6182, 0.1686], ["H", "2i", 0.4291, 0.0079, 0.1189], ["O", "2i", 0.2812, 0.7208, 0.426], ["O", "2i", 0.352, 0.7618, 0.7778], ["O", "2i", 0.4391, 0.2842, 0.0249], ["N", "2i", 0.3203, 0.2228, 0.2687], ["S", "2i", 0.4542, 0.3092, 0.173]], "relaxed_in": "r²SCAN+rVV10", "starting_structure": "a measured one from the Crystallography Open Database"}, "values": {"r²SCAN_gap_without_the_coupling_eV": 2.79, "r²SCAN_gap_with_the_coupling_eV": 2.79, "valence_top_at": "zone-boundary point k = (0, 0, 0.5)", "conduction_bottom_at": "zone-boundary point k = (0.5, 0, 0.5)", "valence_spin_splitting_meV": 0, "valence_spin_splitting_coefficient_α_eV_Å": 0, "conduction_spin_splitting_meV": 0, "conduction_spin_splitting_coefficient_α_eV_Å": 0}, "ground_state": {"method": "r²SCAN+rVV10", "program": "dft", "energy_above_hull_meV_per_atom": 207, "magnetic_order": "none"}, "notes_on_the_results": {"notes": ["Without the coupling, neither edge is a threefold level that lies clear of the other bands, so no split-off energy is given.", "The remaining notes are on the crystal's structure and ground state.", "Its volume ends 7% smaller than in the measured structure from which it began. The calculation leaves out thermal and zero-point expansion."]}, "run_times": {"this_property": ["r²SCAN single point, 2 runs (58 atoms): 7 s (3×3×3 k-mesh) and 18 s (80 k-points) on 16 vCPUs (AMD EPYC).", "r²SCAN single point with band energies, 2 runs (58 atoms, 3×3×3 k-mesh): 16 s (bands at 30 k-points) and 26 s (bands at 107 k-points) on 16 vCPUs (AMD EPYC).", "r²SCAN+SOC single point with band energies (58 atoms, 3×3×3 k-mesh, with a search for the band edges over many further k-points): 31 s on 16 vCPUs (AMD EPYC).", "Together these used 26 vCPU-minutes."]}}